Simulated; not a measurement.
{"material": "perovskite BaTiO₃ with 7 Sn for Ti in 8 formula units, with its cations in a quasi-random order, stress-free", "wanted": "its permittivity, soft modes and gap, as a capacitor's dielectric", "series": ["perovskite BaTiO₃ with 7 M for Ti in 8 formula units, with its cations in a quasi-random order, stress-free: M changes", "perovskite ATiO₃ with 7 Sn for Ti in 8 formula units, with its cations in a quasi-random order, stress-free: A changes", "perovskite BaTiO₃ with n times 1 Sn for Ti, with its cations in a quasi-random order, stress-free: the share changes"], "method": "Plane-wave PAW DFT in VASP 6.6.1 (a patched build, r10), at 0 K and without spin, in a neutral periodic cell, Ba₈TiSn₇O₂₄. It has a cutoff of 600 eV, mostly the GW potentials, a correction for Pulay stress, and 8 k-points, moved a quarter of a step off Γ. Its cations' order is the one in that cell whose pair correlations are nearest to a random alloy's. The learned potential PET-MAD searched for distortions from 34 shaken starts, and PBEsol relaxed its lowest minimum. Each functional relaxed the atoms and the lattice itself, and went on downhill wherever a vibration at Γ was unstable, alone or with a strain, whose stiffness was taken from the learned potential. So only distortions with this cell's period were tried. Force constants are by central differences: along all 117 directions in PBEsol, and along the soft and polar ones (15 in r²SCAN+rVV10 and 15 in the LDA) in the others, with PBEsol's between the rest. Optical permittivities and Born charges are by perturbation theory, which VASP doesn't have for meta-GGAs. So each permittivity that is labelled r²SCAN+rVV10 has that functional's structure and forces, but PBEsol's optical part and Born charges on that structure. For fields of 1 MV/cm, the atoms are relaxed at fixed strain under the field's forces on their zero-field Born charges, with the symmetry that the field leaves. Gaps are on a finer mesh through Γ. A hybrid's is for the r²SCAN+rVV10 structure, as PBEsol's gap there plus the hybrid's change from it on a coarse mesh. The dielectric-dependent hybrid is PBE0 with its share of exact exchange set to 1 over PBEsol's mean optical permittivity there.", "definitions": "Permittivities are relative and at fixed strain, for one domain with classical ions at 0 K, and have no part from moving walls, hopping defects or carriers. a, b and c are the conventional axes of the ideal perovskite structure, as this cell deforms them. Where it shears them, values along a, b and c are along the three perpendicular directions that lie nearest to them. A mean is a third of the trace. A numerical range is for every force constant being 0.1 eV/Å² stiffer or softer, and a permittivity is given as over a value where a direction that carries a dipole is too flat to resolve. The permittivity between two fields is the change in electric displacement over the change in field, each applied to the relaxed cell. An axis's soft mode is the lowest transverse vibration that gives at least a tenth of the ions' permittivity along it, or else the one that gives most. Where several give about a tenth, a slight change in the forces can change which that is. A negative frequency is an imaginary one. A polar distortion is one that allows a polarisation which the ions on their ideal sites wouldn't, and may be only a dopant's off-centring. Shifts are from the nearest ideal sites, less the anions' mean shift. Their polarisation has no part from the electrons, and includes that of the atoms that move around a dopant or vacancy, which isn't ferroelectricity. Space groups hold within 0.012 Å, and coordinations are Hoppe's effective ones. A cell's framework is the bonds of the cations on Ti's sites, up to 1.3 times each one's mean length. The cell counts as its phase while it keeps most of the ideal framework's bonds, gains few others, and keeps roughly its shape, so it may be tilted, distorted, or rebuilt around a dopant.", "known_errors": ["Against measurements, where the first method is judged by marks that were set beforehand. In these checks alone, a cell with any polar distortion counts as having a 1/ε of 0, since none of the measured crystals is ferroelectric.", "1/ε of zirconates, hafnates, scandates and like perovskites at room temperature, in r²SCAN+rVV10, PBEsol and the LDA: 22 values are off by a mean 10%, 13% and 11%, or with signs −2.5%, −8% and −2.3% (mark 20%). That passes.", "1/ε between undoped oxides or their axes, in r²SCAN+rVV10, PBEsol and the LDA: 20 changes are off by 23%, 24% and 26% of their mean size (mark 50%); the sign is right in 20, 20 and 20 of 20 (mark 80%). That passes. Scored again afterwards, with each polar cell's own permittivity: 20 changes are off by 24%, 26% and 26% of their mean size; the sign is right in 20, 19 and 20 of 20.", "1/ε with doping or alloying, in rutile, perovskites and MgO, where Al in rutile has only a sign, in r²SCAN+rVV10, PBEsol and the LDA: 7 changes are off by 132%, 122% and 136% of their mean size (mark 50%); the sign is right in 8, 5 and 7 of 10 (mark 80%). That misses. Scored again afterwards, with each polar cell's own permittivity: 7 changes are off by 62%, 72% and 63% of their mean size; the sign is right in 8, 6 and 7 of 10.", "The permittivity in a field has no check against measurements for such oxides.", "Undoped oxides' soft modes at room temperature, in r²SCAN+rVV10, PBEsol and the LDA: 11 values are off by a mean 17%, 27% and 15%, or with signs −14%, −27% and −9% (mark 15%). That misses.", "Undoped oxides' lattice constants at room temperature, in r²SCAN+rVV10, PBEsol and the LDA: 12 values are off by a mean 0.2%, 0.3% and 1.2%, or with signs −0.2%, −0.3% and −1.2% (mark 0.5%). That passes.", "Undoped oxides' optical permittivity, which for the first method is PBEsol's on its structure, in r²SCAN+rVV10, PBEsol and the LDA: 7 values are off by a mean 15%, 16% and 15%, or with signs 15%, 16% and 15% (mark 10%). That misses.", "Undoped oxides' gaps, mostly optical ones, in HSE06, the dielectric-dependent hybrid, r²SCAN+rVV10, PBEsol and the LDA: 18 values are off by a mean 8%, 6%, 29%, 42% and 40%, or with signs −2.6%, 3.0%, −29%, −42% and −40% (mark 10%); 11 changes are off by 38%, 20%, 38%, 48% and 43% of their mean size (mark 50%); the sign is right in 10, 11, 10, 9 and 10 of 11 (mark 80%). That passes.", "A ferroelectric cell's permittivity is that of one frozen domain. So a dopant or strain that makes it more polar can lower it here, and yet raise it at room temperature, by bringing the Curie point nearer. No such permittivity has a check against measurements.", "A finer k-mesh moved a soft mode's force constant by up to 0.1 eV/Å² in rutile, anatase and SrTiO₃, which is about 3% of a permittivity of 100, and 30% of one of 1,000. Equivalent axes can differ by as much. Four cases were repeated whole on finer meshes, which moved their gaps by under 1%.", "In the first 63 repeats in Quantum ESPRESSO, with other potentials, PBEsol's 1/ε differed by a median 3%. Soft crystals differed more: KTaO₃'s permittivity was about 330 here and 2,500 there, and BaO's 109 and 75.", "A doped cell is one arrangement, and not an average over them. So the arrangement, and the cell's shape, can decide the sign of a change, and of a trend with the share.", "The learned potential slightly favours polar forms. Of the first 135 cells that were searched again from another seed, two ended lower, by 1 and 4 meV per formula unit. "], "doubts": ["Some of these results are doubtful; see the notes after them."], "static_permittivity_along_a_b_c": {"r²SCAN+rVV10": [23.6, 23.6, 23.6], "PBEsol": [28.2, 28.2, 28.2], "LDA": [25.1, 25.1, 25.1]}, "mean_static_permittivity": {"r²SCAN+rVV10": 23.6, "PBEsol": 28.2, "LDA": 25.1}, "optical_permittivity_along_a_b_c": {"PBEsol on the r²SCAN+rVV10 structure": [4.97, 4.97, 4.97], "PBEsol": [4.97, 4.97, 4.97], "LDA": [4.85, 4.85, 4.85]}, "along c (the most polarisable axis in PBEsol)": {"static_permittivity's_numerical_range": {"r²SCAN+rVV10": [23.2, 24.0], "PBEsol": [27.6, 28.9], "LDA": [24.6, 25.6]}, "permittivity_between_fields_of_±1_MV_per_cm": {"r²SCAN+rVV10": 23.6, "PBEsol": 28.3, "LDA": 25.0}, "polarisation_gained_in_each_field_uC_per_cm2": {"r²SCAN+rVV10": [2.0, 2.0], "PBEsol": [2.42, 2.42], "LDA": [2.13, 2.13]}, "energy_stored_in_each_field_J_per_cm3": {"r²SCAN+rVV10": [1.0, 1.0], "PBEsol": [1.21, 1.21], "LDA": [1.06, 1.06]}}, "soft_mode_along_a_b_c_per_cm": {"r²SCAN+rVV10": [131, 131, 131], "PBEsol": [122, 122, 122], "LDA": [128, 128, 128]}, "its_share_of_the_ions'_permittivity": {"r²SCAN+rVV10": [0.11, 0.11, 0.11], "PBEsol": [0.23, 0.23, 0.23], "LDA": [0.16, 0.16, 0.16]}, "the_cell's_lowest_and_highest_optical_vibration_per_cm": {"PBEsol": [15, 751]}, "gap_eV": {"r²SCAN+rVV10": 2.33, "PBEsol": 1.6, "LDA": 1.91, "HSE06": 3.32, "dielectric-dependent hybrid": 3.59}, "dielectric-dependent_hybrid's_share_of_exact_exchange": 0.201, "space_group": {"r²SCAN+rVV10": "Pm-3m", "PBEsol": "Pm-3m", "LDA": "Pm-3m"}, "a_b_c_A": {"r²SCAN+rVV10": [4.104, 4.104, 4.104], "PBEsol": [4.103, 4.103, 4.103], "LDA": [4.067, 4.067, 4.067]}, "angles_deg": {"r²SCAN+rVV10": [90.0, 90.0, 90.0], "PBEsol": [90.0, 90.0, 90.0], "LDA": [90.0, 90.0, 90.0]}, "volume_per_formula_unit_A3": {"r²SCAN+rVV10": 69.14, "PBEsol": 69.09, "LDA": 67.28}, "mean_polar_shift_of_Ti_along_a_b_c_A": {"r²SCAN+rVV10": [0.0, 0.0, 0.0], "PBEsol": [0.0, 0.0, 0.0], "LDA": [0.0, 0.0, 0.0]}, "mean_angle_at_the_anions_that_join_octahedra_deg": {"r²SCAN+rVV10": 180.0, "PBEsol": 180.0, "LDA": 180.0}, "what_explains_them_in_r²SCAN+rVV10": {"by_element": {"Ba": {"mean_bond_A": 2.902, "shortest_bond_A": 2.883, "coordination": 12.0, "largest_shift_A": 0.02, "mean_PBEsol_born_charge_along_a_b_c_e": [2.78, 2.78, 2.78]}, "Sn": {"mean_bond_A": 2.059, "shortest_bond_A": 2.048, "coordination": 6.0, "largest_shift_A": 0.0, "mean_PBEsol_born_charge_along_a_b_c_e": [4.55, 4.55, 4.55]}, "Ti": {"mean_bond_A": 1.997, "shortest_bond_A": 1.997, "coordination": 6.0, "largest_shift_A": 0.0, "mean_PBEsol_born_charge_along_a_b_c_e": [6.01, 6.01, 6.01]}, "O": {"largest_shift_A": 0.05, "mean_PBEsol_born_charge_along_a_b_c_e": [-2.5, -2.5, -2.5]}}, "framework's_bonds": {"ideal": 48, "lost": 0, "new": 0}, "valence_edge": {"over_the_mean_potential_at_the_oxygen_cores_eV": 121.93, "elements'_shares": {"O": 0.99}}, "conduction_edge": {"over_the_mean_potential_at_the_oxygen_cores_eV": 124.26, "elements'_shares": {"Sn": 0.59, "O": 0.37}}}, "changes": {"from": "perovskite BaTiO₃, stress-free", "1000 over the mean static permittivity": {"r²SCAN+rVV10": 21.9, "PBEsol": 17.5, "LDA": 28.7, "methods_agree_on_the_sign": "yes"}, "the permittivity between fields of ±1 MV/cm along the most polarisable axis": {"r²SCAN+rVV10": -29.8, "PBEsol": -38.1, "LDA": -234.0, "methods_agree_on_the_sign": "yes"}, "the gap, in eV": {"r²SCAN+rVV10": -0.42, "PBEsol": -0.72, "LDA": -0.22, "HSE06": -0.55, "dielectric-dependent hybrid": -0.29, "methods_agree_on_the_sign": "yes"}}, "r²SCAN+rVV10_structure": {"cell_A": [[8.208, 0.0, 0.0], [0.0, 8.208, 0.0], [0.0, 0.0, 8.208]], "fractional_positions": {"Ba": "0.0017 0.9983 0.9983; 0.0017 0.9983 0.5017; 0.0017 0.5017 0.9983; 0.0017 0.5017 0.5017; 0.4983 0.9983 0.9983; 0.4983 0.9983 0.5017; 0.4983 0.5017 0.9983; 0.4983 0.5017 0.5017", "Sn": "0.2500 0.2500 0.2500; 0.2500 0.2500 0.7500; 0.2500 0.7500 0.2500; 0.7500 0.2500 0.2500; 0.7500 0.2500 0.7500; 0.7500 0.7500 0.2500; 0.7500 0.7500 0.7500", "Ti": "0.2500 0.7500 0.7500", "O": "0.2500 0.2500 0.9995; 0.0004 0.2500 0.2500; 0.2500 0.9995 0.2500; 0.2500 0.2500 0.5005; 0.0005 0.2500 0.7500; 0.2500 0.9933 0.7500; 0.2500 0.7500 0.9933; 0.0005 0.7500 0.2500; 0.2500 0.5005 0.2500; 0.2500 0.7500 0.5067; 0.0067 0.7500 0.7500; 0.2500 0.5067 0.7500; 0.7500 0.2500 0.9996; 0.4996 0.2500 0.2500; 0.7500 0.9996 0.2500; 0.7500 0.2500 0.5004; 0.4995 0.2500 0.7500; 0.7500 0.9995 0.7500; 0.7500 0.7500 0.9995; 0.4995 0.7500 0.2500; 0.7500 0.5004 0.2500; 0.7500 0.7500 0.5005; 0.4933 0.7500 0.7500; 0.7500 0.5005 0.7500"}}, "notes_on_the_results": {"doubts": ["In PBEsol a vibration is so flat that the space group, and the directions of any tilts or polarisation, aren't settled."]}, "run_times": ["a search with the learned potential PET-MAD, 3 runs (20 to 40 atoms): 73 to 122 s each on 16 vCPUs (AMD EPYC).", "PBEsol relaxation in VASP, 2 runs (40 atoms): 410 to 424 s each on 32 vCPUs (AMD EPYC).", "PBEsol forces on displaced atoms in VASP (40 atoms): 1,546 s on 32 vCPUs (AMD EPYC).", "r²SCAN+rVV10 relaxation in VASP (40 atoms): 1,204 s on 32 vCPUs (Intel Xeon).", "PBEsol permittivity and Born charges by perturbation theory in VASP, 2 runs (40 atoms): 2,891 to 2,951 s each on 32 vCPUs (AMD EPYC).", "r²SCAN+rVV10 forces on displaced atoms in VASP, 2 runs (40 atoms): 808 to 1,143 s each on 32 vCPUs (AMD EPYC, Intel Xeon).", "r²SCAN+rVV10 relaxation under constant forces in VASP (40 atoms): 1,190 s on 32 vCPUs (AMD EPYC).", "r²SCAN+rVV10 levels on a fine mesh in VASP (40 atoms): 1,088 s on 32 vCPUs (Intel Xeon).", "PBEsol relaxation under constant forces in VASP (40 atoms): 359 s on 32 vCPUs (AMD EPYC).", "PBEsol levels on a fine mesh in VASP, 2 runs (40 atoms): 664 to 756 s each on 32 vCPUs (AMD EPYC).", "LDA relaxation in VASP (40 atoms): 361 s on 32 vCPUs (AMD EPYC).", "LDA forces on displaced atoms in VASP, 2 runs (40 atoms): 294 to 835 s each on 32 vCPUs (AMD EPYC).", "LDA permittivity and Born charges by perturbation theory in VASP (40 atoms): 2,405 s on 32 vCPUs (AMD EPYC).", "LDA relaxation under constant forces in VASP (40 atoms): 418 s on 32 vCPUs (AMD EPYC).", "LDA levels on a fine mesh in VASP (40 atoms): 807 s on 32 vCPUs (AMD EPYC).", "HSE06 single point in VASP, 3 runs (20 to 40 atoms): 410 to 1,460 s each on 32 vCPUs (AMD EPYC).", "dielectric-dependent hybrid single point in VASP (40 atoms): 1,307 s on 32 vCPUs (AMD EPYC).", "PBEsol relaxation in VASP, 7 runs (20 atoms): 140 to 409 s each on 16 vCPUs (AMD EPYC, Intel Xeon).", "PBEsol forces on displaced atoms in VASP, 4 runs (20 atoms): 578 to 845 s each on 16 vCPUs (AMD EPYC).", "r²SCAN+rVV10 relaxation in VASP, 2 runs (20 atoms): 628 to 1,662 s each on 16 vCPUs (AMD EPYC).", "PBEsol permittivity and Born charges by perturbation theory in VASP, 2 runs (20 atoms): 1,086 to 1,120 s each on 16 vCPUs (AMD EPYC, Intel Xeon).", "r²SCAN+rVV10 forces on displaced atoms in VASP, 4 runs (20 atoms): 716 to 1,218 s each on 16 vCPUs (AMD EPYC).", "LDA relaxation in VASP, 2 runs (20 atoms): 174 to 349 s each on 16 vCPUs (AMD EPYC, Intel Xeon).", "LDA forces on displaced atoms in VASP, 2 runs (20 atoms): 438 to 547 s each on 16 vCPUs (AMD EPYC).", "PBEsol levels on a fine mesh in VASP, 2 runs (20 atoms): 127 to 291 s each on 16 vCPUs (AMD EPYC, Intel Xeon)."]}